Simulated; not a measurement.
{"material": "RuAl on InP(001)", "family": "semiconductors under one contact", "design": {"semiconductor": "InP", "face": "(001)", "contact": "RuAl"}, "name": "RuAl on InP(001)", "semiconductor": "InP", "semiconductor_face": "(001)", "contact": "RuAl", "contact_structure": "CsCl type", "contact_space_group": "Pm-3m", "spin": "none, so any magnetic order is left out", "terminating_element": null, "segregated_element": null, "method": "Periodic cells of alternating semiconductor and contact, each with two interfaces and its own orientation of the contact, which takes the strain. The learned potential PET-MAD chose each cell's endings and arrangement. Our DFT code then relaxed all but the semiconductor's middle in r²SCAN (PAW, 480 eV). A barrier joins r²SCAN's Fermi level to the bulk's HSE06 band edges through the electrostatic potential in that middle, with spin–orbit coupling in the valence edge. It and the interface energy are means of the cell's two interfaces. The interface energy is against the bulk semiconductor and the strained contact, whose strain energy is the learned potential's, at the chemical potentials given, which are in the middle of any range that is left free, and against the pure element for any added atoms. That with no reservoir has each cell at the potentials that favour it least, of those that the two crystals allow. A relaxation has settled once its forces are under 0.12 eV/Å and the next step promises under 0.03 eV, or once they are under 0.35 eV/Å and two steps have gained under 0.03 eV.", "check_against_measurements": {"summary": "The calculated electron barriers were compared with 84 published values, for cleanly laid metals and a few silicides on 16 semiconductors, and their difference between two semiconductors under one contact was 0.42 eV off (root mean square), or 0.38 eV without two partly finished cases. Diamond, SiC, GaN and ZnO were then set aside, as their barriers had been 0.6 to 1.2 eV off in separate checks of changing the contact, and on the other eleven it was 0.30 eV off, against 0.58 eV for predicting none, with barriers that were 0.16 eV too low on average, and nearly 0.4 eV on ZnS, ZnTe and CdTe. The difference between two contacts on one III–V crystal was worse than predicting none, and so was that between two nitrides or other such compounds on Si or Ge. On Ge, counting a later comparison, six of the seven contacts that were calculated under 0.35 eV measure 0.49 to 0.60. The ordered alloys, InAs, GaSb, AlSb, AlP, BP, BAs, BeTe, CdSe, the polar faces of CdS, compound contacts on any of these but Si and Ge, hole barriers, interface energies and the effect of changing the face are unchecked.", "properties": {"electron barrier": {"bar": "missed, with an error in a change of 0.42 eV, against a bar of 0.40 and 1.50 for predicting no change, once two partly finished cases are counted", "least_change_taken_as_resolved": "0.45 eV"}}, "failed": {"a barrier's change between two contacts on one III–V crystal": "an error in a change of 0.22 eV, against a bar of 0.40 and 0.17 for predicting no change", "a barrier's change between two nitrides or other such compounds on Si or Ge": "an error in a change of 0.36 eV, against a bar of 0.40 and 0.26 for predicting no change"}}, "notes": ["every interface is clean and at 0 K; the search lets the outer 3 to 4 Å of each crystal mix, which for a reactive metal can take up most or all of the contact, as that may be only 11 Å thick", "the search is short and can miss the lowest arrangement, and the barriers have no image lowering or band bending", "the k-mesh is shifted to leave out the zone's centre, so states at a band's very edge aren't sampled; a negative barrier means that the Fermi level lies in the band, and its size is rough", "VASP supplied the band edges' small steps from the k-mesh to the true extrema, and the spin–orbit shift"], "caution": "Some of these results are doubtful; see the notes after them.", "electron_barrier_eV": 0.34, "hole_barrier_eV": 0.99, "hse06_band_gap_eV": 1.34, "interface_energy_J_per_m2": 0.84, "interface_energy_with_no_reservoir_J_per_m2": 1.42, "values_are": "means over the cells", "cells_without_a_result": 0, "barrier_standard_error_eV": 0.21, "barrier_standard_error_is": "from these cells' scatter", "chemical_potentials_against_the_elements_eV": {"In": -0.38, "P": -0.38, "Ru": -0.71, "Al": -0.71}, "cells": [{"contact_face": "(100)", "contact_strains_percent": [-1.0, -1.0], "area_angstrom2": 69.7, "formula": "Al33In32P39Ru40", "electron_barrier_eV": -0.06, "hole_barrier_eV": 1.4, "interface_energy_J_per_m2": 0.75, "rough_electron_barriers_at_the_semiconductors_upper_and_lower_faces_from_the_field_in_its_middle_eV": [0.01, -0.13], "k_mesh": [4, 4, 1], "largest_force_eV_per_angstrom": 0.1, "relaxation_settled": true, "thickest_mixed_layer_angstrom": 0.4, "contact_atoms": 73, "contact_atoms_over_3.6_angstrom_from_the_semiconductors": 44, "structure_from_the_learned_potential": {"lattice_angstrom": [[8.349, 0.0, 0.0], [0.0, 8.349, 0.0], [0.152, -0.135, 38.73]], "species": ["Ru", "Ru", "Ru", "Ru", "Ru", "Ru", "Ru", "Ru", "Al", "Al", "Al", "Al", "Al", "Al", "Al", "Al", "Ru", "Ru", "Ru", "Ru", "Ru", "Ru", "Ru", "Ru", "P", "P", "P", "P", "P", "Al", "In", "In", "In", "In", "P", "P", "P", "P", "In", "In", "In", "In", "P", "P", "P", "P", "In", "In", "In", "In", "P", "P", "P", "P", "In", "In", "In", "In", "P", "P", "P", "P", "In", "In", "In", "In", "P", "P", "P", "P", "In", "In", "In", "In", "P", "P", "P", "P", "In", "In", "In", "In", "P", "P", "P", "P", "In", "In", "In", "In", "P", "P", "P", "P", "P", "P", "Ru", "Ru", "Ru", "Ru", "Ru", "Ru", "Ru", "Ru", "Al", "Al", "Al", "Al", "Al", "Al", "Al", "Al", "Ru", "Ru", "Ru", "Ru", "Ru", "Ru", "Ru", "Ru", "Al", "Al", "Al", "Al", "Al", "Al", "Al", "Al", "Ru", "Ru", "Ru", "Ru", "Ru", "Ru", "Ru", "Ru", "Al", "Al", "Al", "Al", "Al", "Al", "Al", "Al"], "cartesian_positions_angstrom": [[6.096, 1.953, -16.245], [4.0, 8.215, -16.233], [1.923, 1.951, -16.233], [8.193, 8.213, -16.231], [8.189, 4.048, -16.228], [4.002, 4.047, -16.228], [6.098, 6.135, -16.226], [1.922, 6.136, -16.211], [8.188, 1.966, -14.845], [4.006, 1.965, -14.839], [4.0, 6.124, -14.82], [8.194, 6.122, -14.813], [6.09, 4.05, -14.79], [6.093, 8.215, -14.766], [1.92, 4.066, -14.752], [1.925, 8.198, -14.701], [6.096, 1.963, -13.191], [1.927, 1.976, -13.186], [8.183, 8.217, -13.176], [4.012, 8.219, -13.162], [6.089, 6.145, -13.114], [8.158, 4.059, -13.098], [4.022, 4.062, -13.081], [1.928, 6.133, -12.963], [6.086, 4.042, -12.147], [8.183, 1.858, -12.076], [4.026, 1.861, -12.051], [8.188, 6.239, -12.026], [4.042, 6.241, -12.013], [1.912, 0.031, -11.695], [1.869, 3.811, -11.317], [6.162, 2.002, -10.286], [6.297, 6.232, -10.227], [2.645, 6.275, -9.771], [2.062, 0.276, -9.134], [2.124, 4.019, -8.788], [6.245, 8.314, -8.802], [6.296, 4.114, -8.784], [4.242, 4.137, -7.307], [4.105, 8.392, -7.442], [0.02, 4.174, -7.329], [0.073, 8.361, -7.468], [4.152, 6.291, -5.944], [4.167, 2.051, -5.888], [0.018, 6.298, -5.936], [0.014, 2.056, -5.92], [6.262, 2.087, -4.428], [6.262, 6.262, -4.428], [2.087, 2.087, -4.428], [2.087, 6.262, -4.428], [6.262, 4.174, -2.952], [6.262, 0.0, -2.952], [2.087, 4.174, -2.952], [2.087, 0.0, -2.952], [0.0, 8.349, -1.476], [0.0, 4.174, -1.476], [4.174, 8.349, -1.476], [4.174, 4.174, -1.476], [0.0, 2.087, 0.0], [0.0, 6.262, 0.0], [4.174, 2.087, 0.0], [4.174, 6.262, 0.0], [2.087, 6.262, 1.476], [2.087, 2.087, 1.476], [6.262, 6.262, 1.476], [6.262, 2.087, 1.476], [2.087, 0.0, 2.952], [2.087, 4.174, 2.952], [6.262, 0.0, 2.952], [6.262, 4.174, 2.952], [4.174, 4.174, 4.428], [4.174, 8.349, 4.428], [0.0, 4.174, 4.428], [0.0, 0.0, 4.428], [4.174, 6.243, 5.938], [4.174, 2.103, 5.907], [-0.001, 6.243, 5.938], [-0.001, 2.103, 5.907], [6.26, 2.125, 7.356], [6.26, 6.219, 7.408], [2.086, 2.125, 7.356], [2.086, 6.219, 7.408], [2.086, 0.019, 8.788], [6.26, 0.02, 8.788], [2.088, 4.141, 8.971], [6.262, 4.141, 8.971], [8.345, 0.199, 10.285], [4.171, 0.199, 10.285], [8.349, 4.098, 10.474], [4.175, 4.098, 10.474], [4.164, 1.977, 12.261], [8.338, 1.977, 12.261], [2.076, 8.06, 12.249], [6.251, 8.06, 12.249], [8.337, 5.882, 12.342], [4.163, 5.882, 12.342], [8.338, 8.079, 13.321], [4.163, 8.079, 13.321], [2.078, 1.74, 13.362], [6.252, 1.74, 13.362], [6.251, 6.068, 13.408], [2.077, 6.068, 13.408], [4.165, 3.899, 13.433], [8.339, 3.899, 13.433], [6.252, 3.896, 14.976], [2.078, 3.896, 14.976], [6.252, 8.086, 15.053], [2.077, 8.086, 15.053], [4.164, 1.816, 15.085], [8.339, 1.816, 15.085], [4.164, 5.993, 15.095], [8.338, 5.993, 15.095], [8.338, 8.082, 16.476], [4.164, 8.082, 16.476], [4.164, 3.903, 16.482], [8.338, 3.903, 16.482], [6.251, 1.824, 16.484], [2.076, 1.824, 16.486], [6.251, 5.986, 16.486], [2.076, 5.986, 16.487], [2.075, 3.908, 17.991], [8.337, 1.822, 18.0], [2.076, 8.079, 17.995], [8.337, 5.99, 18.0], [6.25, 3.907, 17.991], [4.163, 1.822, 18.0], [6.25, 8.079, 17.994], [4.162, 5.99, 18.0], [8.337, 3.907, 19.496], [6.25, 1.82, 19.49], [8.337, 8.081, 19.486], [6.25, 5.993, 19.493], [4.161, 3.907, 19.497], [2.075, 1.821, 19.489], [4.162, 8.081, 19.486], [2.075, 5.992, 19.496], [2.073, 3.907, 20.995], [8.338, 1.818, 20.983], [2.074, 8.083, 20.99], [8.337, 5.998, 20.986], [6.248, 3.909, 20.99], [4.16, 1.818, 20.982], [6.25, 8.082, 20.992], [4.162, 5.998, 20.986]]}, "structure_relaxed_in_r2scan": {"lattice_angstrom": [[8.349, 0.0, 0.0], [0.0, 8.349, 0.0], [0.15, -0.109, 38.68]], "species": ["Ru", "Ru", "Ru", "Ru", "Ru", "Ru", "Ru", "Ru", "Al", "Al", "Al", "Al", "Al", "Al", "Al", "Al", "Ru", "Ru", "Ru", "Ru", "Ru", "Ru", "Ru", "Ru", "P", "P", "P", "P", "P", "Al", "In", "In", "In", "In", "P", "P", "P", "P", "In", "In", "In", "In", "P", "P", "P", "P", "In", "In", "In", "In", "P", "P", "P", "P", "In", "In", "In", "In", "P", "P", "P", "P", "In", "In", "In", "In", "P", "P", "P", "P", "In", "In", "In", "In", "P", "P", "P", "P", "In", "In", "In", "In", "P", "P", "P", "P", "In", "In", "In", "In", "P", "P", "P", "P", "P", "P", "Ru", "Ru", "Ru", "Ru", "Ru", "Ru", "Ru", "Ru", "Al", "Al", "Al", "Al", "Al", "Al", "Al", "Al", "Ru", "Ru", "Ru", "Ru", "Ru", "Ru", "Ru", "Ru", "Al", "Al", "Al", "Al", "Al", "Al", "Al", "Al", "Ru", "Ru", "Ru", "Ru", "Ru", "Ru", "Ru", "Ru", "Al", "Al", "Al", "Al", "Al", "Al", "Al", "Al"], "cartesian_positions_angstrom": [[6.103, 1.966, -16.211], [4.004, 8.218, -16.214], [1.929, 1.96, -16.218], [8.2, 8.218, -16.209], [8.192, 4.055, -16.203], [4.009, 4.054, -16.198], [6.104, 6.148, -16.194], [1.929, 6.153, -16.197], [8.191, 1.974, -14.822], [4.018, 1.968, -14.818], [4.004, 6.127, -14.792], [8.205, 6.126, -14.786], [6.098, 4.059, -14.765], [6.099, 8.232, -14.737], [1.923, 4.08, -14.749], [1.928, 8.206, -14.682], [6.106, 1.962, -13.12], [1.929, 1.987, -13.189], [8.187, 8.218, -13.138], [4.011, 8.224, -13.144], [6.086, 6.153, -13.084], [8.168, 4.072, -13.07], [4.014, 4.064, -13.044], [1.939, 6.139, -12.932], [6.09, 4.059, -12.143], [8.223, 1.875, -12.061], [3.994, 1.87, -12.04], [8.204, 6.236, -11.963], [4.046, 6.254, -11.95], [1.918, 0.042, -11.699], [1.874, 3.829, -11.324], [6.145, 1.999, -10.304], [6.291, 6.256, -10.241], [2.644, 6.263, -9.757], [2.077, 0.289, -9.13], [2.097, 3.988, -8.799], [6.237, 8.326, -8.813], [6.274, 4.114, -8.81], [4.219, 4.137, -7.332], [4.09, 8.401, -7.446], [-0.007, 4.172, -7.339], [0.078, 8.354, -7.487], [4.151, 6.29, -5.938], [4.169, 2.062, -5.877], [0.014, 6.296, -5.926], [0.012, 2.051, -5.912], [6.262, 2.087, -4.428], [6.262, 6.262, -4.428], [2.087, 2.087, -4.428], [2.087, 6.262, -4.428], [6.262, 4.174, -2.952], [6.262, 0.0, -2.952], [2.087, 4.174, -2.952], [2.087, 0.0, -2.952], [0.0, 8.349, -1.476], [0.0, 4.174, -1.476], [4.174, 8.349, -1.476], [4.174, 4.174, -1.476], [0.0, 2.087, 0.0], [0.0, 6.262, 0.0], [4.174, 2.087, 0.0], [4.174, 6.262, 0.0], [2.087, 6.262, 1.476], [2.087, 2.087, 1.476], [6.262, 6.262, 1.476], [6.262, 2.087, 1.476], [2.087, 0.0, 2.952], [2.087, 4.174, 2.952], [6.262, 0.0, 2.952], [6.262, 4.174, 2.952], [4.174, 4.174, 4.428], [4.174, 8.349, 4.428], [0.0, 4.174, 4.428], [0.0, 0.0, 4.428], [4.173, 6.24, 5.92], [4.174, 2.095, 5.909], [-0.003, 6.24, 5.919], [-0.003, 2.095, 5.91], [6.259, 2.079, 7.395], [6.26, 6.188, 7.411], [2.085, 2.083, 7.39], [2.084, 6.188, 7.408], [2.082, -0.033, 8.814], [6.256, -0.036, 8.827], [2.084, 4.122, 8.976], [6.259, 4.121, 8.979], [8.348, 0.012, 10.352], [4.162, 0.004, 10.353], [8.346, 4.048, 10.493], [4.171, 4.047, 10.492], [4.166, 1.987, 12.234], [8.338, 1.987, 12.23], [2.077, 8.121, 12.269], [6.253, 8.123, 12.273], [8.342, 5.959, 12.285], [4.162, 5.96, 12.281], [8.339, 8.126, 13.32], [4.165, 8.125, 13.32], [2.078, 1.8, 13.338], [6.252, 1.799, 13.341], [6.252, 6.1, 13.348], [2.078, 6.102, 13.351], [4.165, 3.956, 13.339], [8.34, 3.953, 13.34], [6.251, 3.946, 14.937], [2.078, 3.947, 14.939], [6.252, 8.13, 15.026], [2.077, 8.131, 15.024], [4.166, 1.866, 15.055], [8.339, 1.865, 15.055], [4.165, 6.028, 15.061], [8.338, 6.029, 15.061], [8.34, 8.121, 16.432], [4.163, 8.12, 16.432], [4.164, 3.945, 16.443], [8.338, 3.945, 16.442], [6.252, 1.87, 16.449], [2.078, 1.868, 16.45], [6.252, 6.034, 16.448], [2.078, 6.036, 16.445], [2.077, 3.952, 17.938], [8.338, 1.861, 17.949], [2.076, 8.12, 17.948], [8.342, 6.028, 17.948], [6.251, 3.947, 17.938], [4.167, 1.861, 17.948], [6.252, 8.125, 17.941], [4.162, 6.026, 17.949], [8.336, 3.946, 19.466], [6.252, 1.858, 19.461], [8.334, 8.117, 19.456], [6.253, 6.033, 19.455], [4.166, 3.944, 19.467], [2.079, 1.862, 19.45], [4.169, 8.117, 19.454], [2.077, 6.03, 19.466], [2.076, 3.942, 20.98], [8.341, 1.853, 20.971], [2.077, 8.125, 20.967], [8.334, 6.03, 20.976], [6.25, 3.949, 20.982], [4.165, 1.852, 20.971], [6.252, 8.119, 20.985], [4.171, 6.028, 20.975]]}}, {"contact_face": "(100)", "contact_strains_percent": [-1.0, -1.0], "area_angstrom2": 87.1, "formula": "Al41In42P46Ru40", "electron_barrier_eV": 0.67, "hole_barrier_eV": 0.67, "interface_energy_J_per_m2": 0.92, "rough_electron_barriers_at_the_semiconductors_upper_and_lower_faces_from_the_field_in_its_middle_eV": [0.51, 0.82], "k_mesh": [4, 4, 1], "largest_force_eV_per_angstrom": 0.084, "relaxation_settled": true, "thickest_mixed_layer_angstrom": 0.4, "contact_atoms": 81, "contact_atoms_over_3.6_angstrom_from_the_semiconductors": 43, "structure_from_the_learned_potential": {"lattice_angstrom": [[4.174, 8.349, 0.0], [-8.349, 4.174, 0.0], [3.079, -1.215, 38.028]], "species": ["Al", "Al", "Al", "Al", "Al", "Al", "Al", "Al", "Al", "Al", "Ru", "Ru", "Ru", "Ru", "Ru", "Ru", "Ru", "Ru", "Ru", "Ru", "P", "P", "Al", "P", "Al", "P", "Al", "Al", "Al", "In", "P", "P", "In", "In", "In", "In", "In", "P", "P", "P", "P", "P", "In", "In", "In", "In", "In", "P", "P", "P", "P", "P", "In", "In", "In", "In", "In", "P", "P", "P", "P", "P", "In", "In", "In", "In", "In", "P", "P", "P", "P", "P", "In", "In", "In", "In", "In", "P", "P", "P", "P", "P", "In", "In", "In", "In", "In", "P", "P", "P", "P", "P", "In", "In", "In", "In", "In", "P", "P", "P", "P", "P", "In", "In", "In", "In", "In", "In", "P", "Al", "Al", "Al", "Al", "Al", "P", "Al", "P", "P", "P", "Ru", "Ru", "Ru", "Ru", "Ru", "Ru", "Ru", "Ru", "Ru", "Ru", "Al", "Al", "Al", "Al", "Al", "Al", "Al", "Al", "Al", "Al", "Ru", "Ru", "Ru", "Ru", "Ru", "Ru", "Ru", "Ru", "Ru", "Ru", "Al", "Al", "Al", "Al", "Al", "Al", "Al", "Al", "Al", "Al", "Ru", "Ru", "Ru", "Ru", "Ru", "Ru", "Ru", "Ru", "Ru", "Ru"], "cartesian_positions_angstrom": [[1.01, 8.073, -16.161], [-1.894, 8.484, -16.164], [-5.647, 3.056, -16.141], [-2.73, 2.664, -16.114], [-4.836, 8.877, -16.119], [-4.427, 11.818, -16.103], [-5.274, 5.988, -16.096], [0.172, 2.256, -16.09], [-2.332, 5.55, -16.095], [0.6, 5.132, -16.102], [2.24, 6.411, -14.593], [-3.551, 7.254, -14.576], [-6.508, 7.669, -14.529], [-6.907, 4.657, -14.566], [-0.649, 6.896, -14.568], [-3.065, 10.124, -14.545], [-1.568, 0.989, -14.479], [-1.105, 3.94, -14.468], [-4.001, 4.22, -14.413], [-0.217, 9.748, -14.329], [1.073, 7.986, -13.406], [-1.965, 8.406, -13.39], [0.155, 2.144, -13.261], [-5.72, 3.124, -13.303], [-5.197, 5.984, -13.223], [-2.616, 2.703, -13.22], [-4.424, 11.817, -13.185], [-4.838, 8.9, -13.151], [-2.397, 5.641, -13.078], [0.348, 5.402, -12.48], [-6.662, 7.384, -11.937], [-4.233, 10.356, -11.38], [-2.984, 2.177, -10.539], [-1.771, 10.466, -10.495], [-2.41, 6.184, -10.337], [1.845, 6.222, -10.141], [-5.393, 6.297, -9.964], [1.994, 8.489, -9.003], [-2.055, 8.33, -8.93], [-2.122, 4.071, -8.899], [-6.227, 4.146, -8.867], [-6.214, 8.353, -8.629], [-0.005, 8.318, -7.415], [-4.16, 4.132, -7.334], [-4.06, 8.427, -7.302], [-0.051, 0.054, -7.517], [-0.058, 4.1, -7.363], [-4.178, 2.037, -5.885], [-4.158, 6.265, -5.899], [-4.164, 10.537, -5.908], [-0.015, 2.038, -5.89], [-0.005, 6.238, -5.92], [2.087, 6.262, -4.428], [-2.087, 2.087, -4.428], [-2.087, 6.262, -4.428], [-2.087, 10.436, -4.428], [-6.262, 6.262, -4.428], [2.087, 8.349, -2.952], [-2.087, 4.174, -2.952], [-2.087, 8.349, -2.952], [-6.262, 4.174, -2.952], [2.087, 4.174, -2.952], [-4.174, 8.349, -1.476], [0.0, 0.0, -1.476], [0.0, 4.174, -1.476], [0.0, 8.349, -1.476], [-4.174, 4.174, -1.476], [-4.174, 10.436, 0.0], [0.0, 2.087, 0.0], [0.0, 6.262, 0.0], [-4.174, 2.087, 0.0], [-4.174, 6.262, 0.0], [-2.087, 6.262, 1.476], [-2.087, 10.436, 1.476], [-6.262, 6.262, 1.476], [2.087, 6.262, 1.476], [-2.087, 2.087, 1.476], [-2.087, 8.349, 2.952], [-6.262, 4.174, 2.952], [2.087, 4.174, 2.952], [2.087, 8.349, 2.952], [-2.087, 4.174, 2.952], [0.0, 4.174, 4.428], [0.0, 8.349, 4.428], [-4.174, 4.174, 4.428], [-4.174, 8.349, 4.428], [0.0, 0.0, 4.428], [-0.038, 6.262, 5.912], [-4.098, 2.088, 5.92], [-4.199, 6.261, 5.901], [-4.151, 10.417, 5.886], [-0.05, 2.104, 5.909], [-6.311, 6.287, 7.348], [2.094, 6.29, 7.328], [-2.061, 2.127, 7.518], [-2.144, 6.254, 7.407], [-2.031, 10.376, 7.336], [-6.263, 4.137, 8.748], [-2.12, 8.339, 8.871], [2.134, 8.307, 8.876], [-1.992, 4.259, 9.005], [2.022, 4.207, 8.95], [-4.185, 4.322, 10.312], [0.007, 7.907, 10.352], [-4.123, 12.156, 10.347], [-4.143, 8.849, 10.372], [-0.0, 5.047, 10.559], [-6.392, 6.423, 10.925], [0.079, 10.283, 11.263], [-4.609, 8.132, 12.977], [-4.19, 11.008, 12.982], [0.286, 1.306, 13.004], [-2.59, 1.847, 13.051], [-5.036, 5.147, 13.074], [0.754, 4.317, 13.105], [-1.32, 10.629, 13.099], [1.219, 7.352, 13.21], [-2.27, 4.703, 13.223], [-1.806, 7.769, 13.243], [-0.508, 6.011, 14.244], [2.34, 5.623, 14.282], [-6.355, 6.896, 14.294], [-0.892, 3.158, 14.315], [-3.34, 6.429, 14.395], [2.8, 8.507, 14.413], [-2.988, 9.34, 14.443], [-6.743, 3.926, 14.439], [-0.102, 8.848, 14.465], [-3.79, 3.52, 14.521], [-4.695, 8.108, 15.945], [0.354, 1.439, 15.955], [-4.264, 11.043, 15.976], [-5.105, 5.189, 15.981], [-2.564, 1.836, 15.999], [0.763, 4.35, 15.983], [-1.358, 10.612, 16.019], [1.183, 7.254, 16.024], [-2.146, 4.767, 16.025], [-1.76, 7.684, 16.044], [2.431, 5.598, 17.432], [-6.342, 6.854, 17.426], [-6.767, 3.94, 17.467], [-3.022, 9.362, 17.459], [-0.493, 6.015, 17.433], [-0.907, 3.092, 17.441], [2.853, 8.529, 17.464], [-3.435, 6.435, 17.441], [-3.844, 3.51, 17.47], [-0.081, 8.944, 17.468], [-4.255, 11.03, 18.958], [-4.677, 8.1, 18.946], [-5.096, 5.187, 18.953], [-1.34, 10.612, 18.959], [1.177, 7.27, 18.953], [0.757, 4.345, 18.944], [0.342, 1.438, 18.957], [-1.754, 7.683, 18.948], [-2.175, 4.764, 18.949], [-2.586, 1.851, 18.958], [2.422, 5.59, 20.441], [-6.342, 6.862, 20.454], [-6.756, 3.94, 20.474], [-3.0, 9.348, 20.444], [-0.507, 6.005, 20.436], [-0.918, 3.105, 20.469], [2.848, 8.533, 20.474], [-3.429, 6.435, 20.445], [-3.849, 3.522, 20.461], [-0.086, 8.939, 20.456]]}, "structure_relaxed_in_r2scan": {"lattice_angstrom": [[4.174, 8.349, 0.0], [-8.349, 4.174, 0.0], [3.082, -1.221, 38.072]], "species": ["Al", "Al", "Al", "Al", "Al", "Al", "Al", "Al", "Al", "Al", "Ru", "Ru", "Ru", "Ru", "Ru", "Ru", "Ru", "Ru", "Ru", "Ru", "P", "P", "Al", "P", "Al", "P", "Al", "Al", "Al", "In", "P", "P", "In", "In", "In", "In", "In", "P", "P", "P", "P", "P", "In", "In", "In", "In", "In", "P", "P", "P", "P", "P", "In", "In", "In", "In", "In", "P", "P", "P", "P", "P", "In", "In", "In", "In", "In", "P", "P", "P", "P", "P", "In", "In", "In", "In", "In", "P", "P", "P", "P", "P", "In", "In", "In", "In", "In", "P", "P", "P", "P", "P", "In", "In", "In", "In", "In", "P", "P", "P", "P", "P", "In", "In", "In", "In", "In", "In", "P", "Al", "Al", "Al", "Al", "Al", "P", "Al", "P", "P", "P", "Ru", "Ru", "Ru", "Ru", "Ru", "Ru", "Ru", "Ru", "Ru", "Ru", "Al", "Al", "Al", "Al", "Al", "Al", "Al", "Al", "Al", "Al", "Ru", "Ru", "Ru", "Ru", "Ru", "Ru", "Ru", "Ru", "Ru", "Ru", "Al", "Al", "Al", "Al", "Al", "Al", "Al", "Al", "Al", "Al", "Ru", "Ru", "Ru", "Ru", "Ru", "Ru", "Ru", "Ru", "Ru", "Ru"], "cartesian_positions_angstrom": [[1.006, 8.091, -16.17], [-1.882, 8.501, -16.163], [-5.644, 3.063, -16.146], [-2.731, 2.675, -16.118], [-4.818, 8.883, -16.134], [-4.42, 11.827, -16.107], [-5.271, 6.004, -16.102], [0.178, 2.274, -16.091], [-2.329, 5.557, -16.11], [0.597, 5.137, -16.116], [2.244, 6.413, -14.613], [-3.536, 7.259, -14.588], [-6.504, 7.697, -14.537], [-6.903, 4.68, -14.572], [-0.64, 6.882, -14.575], [-3.062, 10.139, -14.546], [-1.552, 1.01, -14.494], [-1.105, 3.956, -14.462], [-3.998, 4.233, -14.44], [-0.207, 9.759, -14.363], [1.071, 8.0, -13.45], [-1.945, 8.411, -13.375], [0.163, 2.171, -13.252], [-5.715, 3.141, -13.313], [-5.197, 5.985, -13.242], [-2.637, 2.71, -13.232], [-4.432, 11.83, -13.192], [-4.826, 8.898, -13.172], [-2.411, 5.66, -13.072], [0.283, 5.459, -12.398], [-6.649, 7.434, -11.953], [-4.221, 10.358, -11.408], [-2.994, 2.171, -10.526], [-1.768, 10.404, -10.499], [-2.426, 6.194, -10.337], [1.889, 6.211, -10.12], [-5.412, 6.254, -9.975], [1.993, 8.486, -8.998], [-2.073, 8.317, -8.906], [-2.12, 4.066, -8.921], [-6.246, 4.111, -8.885], [-6.216, 8.323, -8.649], [-0.014, 8.316, -7.404], [-4.168, 4.128, -7.349], [-4.073, 8.418, -7.293], [-0.048, 0.05, -7.502], [-0.065, 4.089, -7.368], [-4.178, 2.042, -5.887], [-4.162, 6.255, -5.9], [-4.169, 10.531, -5.906], [-0.014, 2.038, -5.889], [-0.003, 6.226, -5.925], [2.087, 6.262, -4.428], [-2.087, 2.087, -4.428], [-2.087, 6.262, -4.428], [-2.087, 10.436, -4.428], [-6.262, 6.262, -4.428], [2.087, 8.349, -2.952], [-2.087, 4.174, -2.952], [-2.087, 8.349, -2.952], [-6.262, 4.174, -2.952], [2.087, 4.174, -2.952], [-4.174, 8.349, -1.476], [0.0, 0.0, -1.476], [0.0, 4.174, -1.476], [0.0, 8.349, -1.476], [-4.174, 4.174, -1.476], [-4.174, 10.436, 0.0], [0.0, 2.087, 0.0], [0.0, 6.262, 0.0], [-4.174, 2.087, 0.0], [-4.174, 6.262, 0.0], [-2.087, 6.262, 1.476], [-2.087, 10.436, 1.476], [-6.262, 6.262, 1.476], [2.087, 6.262, 1.476], [-2.087, 2.087, 1.476], [-2.087, 8.349, 2.952], [-6.262, 4.174, 2.952], [2.087, 4.174, 2.952], [2.087, 8.349, 2.952], [-2.087, 4.174, 2.952], [0.0, 4.174, 4.428], [0.0, 8.349, 4.428], [-4.174, 4.174, 4.428], [-4.174, 8.349, 4.428], [0.0, 0.0, 4.428], [-0.038, 6.26, 5.912], [-4.108, 2.09, 5.917], [-4.199, 6.258, 5.9], [-4.165, 10.419, 5.886], [-0.063, 2.097, 5.904], [-6.319, 6.285, 7.315], [2.084, 6.3, 7.321], [-2.072, 2.115, 7.505], [-2.141, 6.241, 7.396], [-2.044, 10.374, 7.312], [-6.303, 4.14, 8.747], [-2.114, 8.341, 8.842], [2.11, 8.3, 8.889], [-2.017, 4.243, 8.997], [2.008, 4.178, 8.938], [-4.22, 4.294, 10.297], [-0.018, 7.878, 10.355], [-4.152, 12.028, 10.328], [-4.144, 8.651, 10.364], [-0.028, 5.01, 10.578], [-6.467, 6.361, 10.857], [0.07, 10.255, 11.273], [-4.59, 8.123, 12.962], [-4.184, 11.025, 12.982], [0.318, 1.355, 13.025], [-2.581, 1.881, 13.046], [-5.041, 5.169, 13.055], [0.782, 4.324, 13.146], [-1.321, 10.638, 13.111], [1.248, 7.358, 13.221], [-2.256, 4.72, 13.238], [-1.824, 7.777, 13.257], [-0.499, 6.031, 14.248], [2.363, 5.639, 14.3], [-6.334, 6.915, 14.331], [-0.882, 3.172, 14.342], [-3.346, 6.435, 14.403], [2.818, 8.535, 14.415], [-2.991, 9.355, 14.454], [-6.736, 3.946, 14.444], [-0.087, 8.872, 14.448], [-3.787, 3.53, 14.525], [-4.684, 8.116, 15.959], [0.368, 1.455, 15.964], [-4.258, 11.056, 15.979], [-5.1, 5.198, 15.989], [-2.563, 1.844, 16.002], [0.769, 4.364, 15.99], [-1.352, 10.615, 16.019], [1.186, 7.265, 16.018], [-2.14, 4.782, 16.03], [-1.748, 7.692, 16.038], [2.437, 5.604, 17.447], [-6.335, 6.867, 17.45], [-6.762, 3.946, 17.479], [-3.014, 9.362, 17.476], [-0.485, 6.026, 17.446], [-0.904, 3.103, 17.456], [2.858, 8.537, 17.468], [-3.426, 6.444, 17.46], [-3.834, 3.523, 17.48], [-0.072, 8.947, 17.471], [-4.246, 11.033, 18.976], [-4.668, 8.106, 18.976], [-5.088, 5.191, 18.974], [-1.333, 10.618, 18.978], [1.184, 7.282, 18.971], [0.764, 4.35, 18.964], [0.347, 1.443, 18.974], [-1.746, 7.692, 18.974], [-2.17, 4.773, 18.973], [-2.586, 1.86, 18.976], [2.427, 5.598, 20.47], [-6.34, 6.858, 20.486], [-6.75, 3.946, 20.504], [-2.994, 9.36, 20.481], [-0.49, 6.01, 20.464], [-0.911, 3.11, 20.493], [2.856, 8.542, 20.49], [-3.42, 6.437, 20.485], [-3.843, 3.526, 20.493], [-0.075, 8.95, 20.486]]}}, {"contact_face": "(110)", "contact_strains_percent": [5.0, -1.0], "area_angstrom2": 52.3, "formula": "Al23In24P30Ru26", "electron_barrier_eV": 0.42, "hole_barrier_eV": 0.91, "interface_energy_J_per_m2": 0.83, "rough_electron_barriers_at_the_semiconductors_upper_and_lower_faces_from_the_field_in_its_middle_eV": [0.29, 0.56], "k_mesh": [6, 4, 1], "largest_force_eV_per_angstrom": 0.084, "relaxation_settled": true, "thickest_mixed_layer_angstrom": 0.6, "contact_atoms": 49, "contact_atoms_over_3.6_angstrom_from_the_semiconductors": 25, "structure_from_the_learned_potential": {"lattice_angstrom": [[4.174, 4.174, 0.0], [-8.349, 4.174, 0.0], [-1.545, 3.063, 38.586]], "species": ["Al", "Al", "Al", "Al", "Ru", "Ru", "Ru", "Ru", "P", "P", "Al", "Ru", "P", "Ru", "P", "In", "In", "In", "P", "P", "P", "In", "In", "In", "P", "P", "P", "In", "In", "In", "P", "P", "P", "In", "In", "In", "P", "P", "P", "In", "In", "In", "P", "P", "P", "In", "In", "In", "P", "P", "P", "In", "In", "In", "P", "P", "P", "In", "In", "In", "P", "P", "P", "Ru", "Ru", "Al", "Ru", "Ru", "Al", "P", "P", "Ru", "Ru", "Ru", "Ru", "Al", "Al", "Al", "Al", "Ru", "Al", "Ru", "Al", "Ru", "Al", "Ru", "Al", "Ru", "Al", "Ru", "Al", "Ru", "Al", "Ru", "Al", "Ru", "Al", "Ru", "Al", "Ru", "Al", "Ru", "Al"], "cartesian_positions_angstrom": [[2.263, 2.34, -14.845], [-2.899, 3.275, -14.818], [0.1, 0.334, -14.807], [-0.922, 5.468, -14.757], [-0.357, 2.893, -14.822], [1.697, 4.925, -14.79], [-5.594, 3.85, -14.478], [-3.54, 5.978, -14.431], [0.606, 3.937, -13.02], [-3.998, 4.309, -12.847], [-1.35, 1.788, -12.837], [1.142, 1.606, -12.716], [-2.94, 7.575, -12.697], [-3.76, 2.086, -12.525], [-4.896, 6.184, -12.326], [-1.586, 6.365, -10.643], [-2.49, 2.102, -10.205], [1.628, 2.039, -10.168], [-2.072, 4.293, -8.964], [2.07, 4.159, -8.809], [-6.234, 4.08, -8.854], [-4.143, 4.217, -7.412], [4.2, 4.12, -7.369], [-0.058, 4.185, -7.366], [-4.173, 6.244, -5.88], [-0.006, 2.073, -5.923], [-4.168, 2.114, -5.918], [-2.087, 2.087, -4.428], [-2.087, 6.262, -4.428], [-6.262, 6.262, -4.428], [-2.087, 4.174, -2.952], [-6.262, 4.174, -2.952], [2.087, 4.174, -2.952], [4.174, 4.174, -1.476], [0.0, 4.174, -1.476], [-4.174, 4.174, -1.476], [0.0, 2.087, 0.0], [-4.174, 2.087, 0.0], [-4.174, 6.262, 0.0], [-2.087, 6.262, 1.476], [2.087, 2.087, 1.476], [-2.087, 2.087, 1.476], [-6.262, 4.174, 2.952], [2.087, 4.174, 2.952], [-2.087, 4.174, 2.952], [0.0, 4.174, 4.428], [-4.174, 4.174, 4.428], [0.0, 0.0, 4.428], [-4.151, 2.084, 5.927], [-4.241, 6.269, 5.896], [0.039, 2.082, 5.915], [2.079, 2.122, 7.465], [-2.03, 2.009, 7.386], [-2.141, 6.303, 7.296], [-2.041, 4.197, 8.7], [-6.347, 4.152, 8.864], [2.205, 4.176, 9.013], [-4.137, 3.949, 10.092], [-0.016, 4.336, 10.244], [-8.193, 4.206, 10.681], [-0.81, 2.361, 11.601], [-4.134, 5.867, 11.734], [-4.194, 2.169, 12.087], [-0.145, 4.203, 13.132], [-2.294, 2.139, 13.319], [-2.762, 4.712, 13.328], [-3.585, 7.497, 13.356], [-5.574, 5.531, 13.474], [0.309, 1.622, 13.519], [-5.475, 3.225, 13.54], [2.223, 3.861, 13.669], [-1.867, 5.929, 15.285], [-4.008, 3.802, 15.314], [-0.888, 0.676, 15.473], [1.21, 2.828, 15.473], [-1.369, 3.314, 15.438], [0.673, 5.408, 15.504], [-4.47, 6.407, 15.55], [-6.67, 4.397, 15.584], [-5.567, 5.4, 17.586], [-5.042, 2.791, 17.501], [-0.367, 4.361, 17.547], [0.168, 1.75, 17.635], [-3.475, 7.475, 17.585], [-2.956, 4.875, 17.512], [-2.436, 2.282, 17.538], [2.252, 3.836, 17.609], [1.216, 2.792, 19.694], [-6.619, 4.352, 19.67], [-1.906, 5.919, 19.613], [-1.394, 3.306, 19.641], [-0.877, 0.697, 19.693], [-4.523, 6.442, 19.676], [-4.006, 3.832, 19.611], [0.703, 5.403, 19.639], [-0.326, 4.327, 21.737], [0.165, 1.734, 21.806], [-3.506, 7.505, 21.786], [-2.961, 4.876, 21.64], [-2.412, 2.264, 21.762], [2.261, 3.828, 21.82], [-5.595, 5.409, 21.757], [-5.04, 2.79, 21.667]]}, "structure_relaxed_in_r2scan": {"lattice_angstrom": [[4.174, 4.174, 0.0], [-8.349, 4.174, 0.0], [-1.527, 3.041, 38.552]], "species": ["Al", "Al", "Al", "Al", "Ru", "Ru", "Ru", "Ru", "P", "P", "Al", "Ru", "P", "Ru", "P", "In", "In", "In", "P", "P", "P", "In", "In", "In", "P", "P", "P", "In", "In", "In", "P", "P", "P", "In", "In", "In", "P", "P", "P", "In", "In", "In", "P", "P", "P", "In", "In", "In", "P", "P", "P", "In", "In", "In", "P", "P", "P", "In", "In", "In", "P", "P", "P", "Ru", "Ru", "Al", "Ru", "Ru", "Al", "P", "P", "Ru", "Ru", "Ru", "Ru", "Al", "Al", "Al", "Al", "Ru", "Al", "Ru", "Al", "Ru", "Al", "Ru", "Al", "Ru", "Al", "Ru", "Al", "Ru", "Al", "Ru", "Al", "Ru", "Al", "Ru", "Al", "Ru", "Al", "Ru", "Al"], "cartesian_positions_angstrom": [[2.262, 2.306, -14.878], [-2.868, 3.249, -14.819], [0.153, 0.355, -14.811], [-0.893, 5.461, -14.744], [-0.328, 2.883, -14.819], [1.747, 4.907, -14.78], [-5.576, 3.86, -14.44], [-3.54, 6.013, -14.438], [0.577, 3.966, -13.04], [-3.913, 4.34, -12.855], [-1.319, 1.816, -12.839], [1.204, 1.605, -12.73], [-2.915, 7.586, -12.649], [-3.751, 2.108, -12.54], [-4.841, 6.212, -12.332], [-1.569, 6.356, -10.61], [-2.483, 2.086, -10.217], [1.566, 2.032, -10.157], [-2.066, 4.282, -8.968], [2.066, 4.152, -8.811], [-6.236, 4.081, -8.846], [-4.134, 4.217, -7.418], [4.198, 4.116, -7.37], [-0.053, 4.185, -7.36], [-4.174, 6.243, -5.877], [-0.007, 2.069, -5.916], [-4.169, 2.117, -5.91], [-2.087, 2.087, -4.428], [-2.087, 6.262, -4.428], [-6.262, 6.262, -4.428], [-2.087, 4.174, -2.952], [-6.262, 4.174, -2.952], [2.087, 4.174, -2.952], [4.174, 4.174, -1.476], [0.0, 4.174, -1.476], [-4.174, 4.174, -1.476], [0.0, 2.087, 0.0], [-4.174, 2.087, 0.0], [-4.174, 6.262, 0.0], [-2.087, 6.262, 1.476], [2.087, 2.087, 1.476], [-2.087, 2.087, 1.476], [-6.262, 4.174, 2.952], [2.087, 4.174, 2.952], [-2.087, 4.174, 2.952], [0.0, 4.174, 4.428], [-4.174, 4.174, 4.428], [0.0, 0.0, 4.428], [-4.153, 2.086, 5.93], [-4.245, 6.265, 5.893], [0.038, 2.084, 5.907], [2.073, 2.108, 7.469], [-2.022, 2.017, 7.388], [-2.148, 6.302, 7.302], [-2.045, 4.197, 8.728], [-6.363, 4.144, 8.879], [2.243, 4.172, 9.006], [-4.154, 3.925, 10.092], [0.033, 4.335, 10.225], [-8.196, 4.2, 10.727], [-0.867, 2.384, 11.57], [-4.06, 5.809, 11.779], [-4.212, 2.174, 12.082], [-0.037, 4.169, 13.079], [-2.301, 2.172, 13.321], [-2.645, 4.708, 13.298], [-3.633, 7.524, 13.356], [-5.641, 5.511, 13.445], [0.251, 1.615, 13.51], [-5.485, 3.232, 13.548], [2.301, 3.908, 13.663], [-1.905, 5.962, 15.309], [-4.0, 3.834, 15.261], [-0.926, 0.726, 15.484], [1.218, 2.863, 15.425], [-1.34, 3.374, 15.401], [0.607, 5.428, 15.459], [-4.509, 6.427, 15.532], [-6.698, 4.43, 15.589], [-5.594, 5.439, 17.582], [-5.03, 2.856, 17.456], [-0.429, 4.449, 17.555], [0.215, 1.804, 17.614], [-3.462, 7.476, 17.575], [-3.008, 4.887, 17.471], [-2.377, 2.249, 17.426], [2.22, 3.815, 17.599], [1.136, 2.899, 19.811], [-6.639, 4.362, 19.664], [-1.84, 5.864, 19.566], [-1.488, 3.272, 19.564], [-0.835, 0.674, 19.622], [-4.527, 6.48, 19.667], [-4.075, 3.92, 19.594], [0.755, 5.528, 19.564], [-0.208, 4.224, 21.579], [0.168, 1.63, 21.842], [-3.452, 7.472, 21.778], [-2.959, 4.898, 21.618], [-2.437, 2.319, 21.755], [2.385, 3.846, 21.853], [-5.609, 5.438, 21.732], [-5.037, 2.803, 21.645]]}}], "notes_on_the_results": {"notes": ["in cells 1, 2 and 3 the two interfaces together are rich in the semiconductor's anions, as the search could choose among a face's endings and add atoms; a real contact with fewer to draw on could have another barrier", "at electron barriers under 0.09 eV the Fermi level is inside r²SCAN's own conduction band, whose electrons may hold the barrier up", "the search could add or remove atoms at the chemical potentials given, as if from a reservoir, and the interface energy includes what that gained; had the two crystals been their only source, with pure elements left over, the same cells would give 1.42 J/m², or less if those elements reacted in turn"]}, "run_times": ["structure search with the learned potential PET-MAD, 6 runs (103 to 169 atoms): 568 to 942 s each on 16 vCPUs (AMD EPYC).", "r²SCAN relaxation in our DFT code, 3 runs (103 to 169 atoms): 221 to 295 s each on 16 vCPUs (Intel Xeon).", "r²SCAN single point in our DFT code (144 atoms): 964 s on 16 vCPUs (Intel Xeon).", "r²SCAN single point in our DFT code, 2 runs (103 to 169 atoms): 243 to 350 s each on 16 vCPUs (Intel Xeon)."]}